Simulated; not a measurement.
{"formula": "TlCuPO4", "space_group": "C2/c", "property": "relaxed structure and formation energy", "method": {"name": "r²SCAN+U (U = 3 eV on Cu)", "program": "our DFT code", "known_error": "On oxides, oxysalts and halides of mono- and divalent Cu in our tests, each left out of the fit of its elements' energies, it missed measured formation enthalpies by 0.02 eV per atom on average. Its competing phases and elements may have used one too. Put on one zero, their energies agreed within 0.13 meV per atom in nine of ten, but about one magnetic run in fifty ended in another state."}, "notes": ["A learned potential took the relaxation's first steps, and DFT finished it. No distortion of lower symmetry was looked for, except any that an order of spins or orbitals brings, so the crystal may be unstable against one.", "The values with spin–orbit coupling rest on a further run, with no atom moved and the spins started along c. All the others leave it out. In our tests on six compounds, our DFT code and VASP differed by 0.01 eV per atom on average in the coupling's effect on the formation energy.", "The hull is built from a list of measured and predicted phases of these elements, in the same method. Most of those were relaxed by a learned potential and then loosely by DFT, which in a few left the potential's cell as it was.", "The energies of the metals with a U, and of O₂, F₂ and Cl₂, each have a shift that is fitted to measured formation enthalpies.", "A label such as O1 counts that element's sites, in the structure's order.", "The formation energy is relative to hcp Tl, Cu's fitted energy, black P (measured enthalpies usually start from red P or else from white P, which lies higher) and O₂'s fitted energy.", "Our list of phases has no other structure of this formula, so none was compared.", "In our tests on ten oxides and oxychlorides of divalent Cu, the gap in r²SCAN with a U missed measured ones by 0.4 eV on average, and was from 1.0 too narrow to 0.4 too wide.", "r²SCAN+U can choose the wrong magnetic order, or give one to a crystal that really has none.", "Where Cu is beyond divalent, the gap and the moments can be false: r²SCAN with a U gave both to LaCuO₃, whose films are paramagnetic metals (Wang et al., arXiv:2504.07369, 2025)."], "caution": "Some of these results are doubtful; see the notes after them.", "values": {"formation_energy_eV_per_atom": -1.787, "energy_above_hull_meV_per_atom": 0, "band_gap_eV": 2.05, "gap_is_direct": false, "least_direct_gap_eV": 2.1, "density_g_per_cm3": 5.75, "volume_Å3_per_atom": 14.97, "magnetic_order": "antiferromagnetic", "kind_of_order_is_decided_in_this_method": true, "net_moment_μB_per_formula_unit": 0.0, "formation_energy_with_spin_orbit_eV_per_atom": -1.762, "band_gap_with_spin_orbit_eV": 2.04, "dimensions_of_bonding": 3, "is_polar": false, "nearest_neighbours_Å": {"P–O": 1.51, "Cu–O": 1.92, "Tl–O": 2.58}, "neighbours": {"Tl": "4 O (3 at 2.58 to 2.71 and 1 at 3.05 Å) [TlO₄, all to one side, with angles of 72 to 134°; 1 more O at 3.21 Å]", "Cu": "4 O (2 at 1.92 and 2 at 1.96 Å) [CuO₄ square]", "P": "4 O at 1.51 to 1.59 Å", "O1": "1 P at 1.54 Å, 1 Cu at 1.92 Å (P–O–Cu 127°) and 1 Tl at 3.05 Å", "O2": "1 P at 1.55 Å, 1 Cu at 1.92 Å (P–O–Cu 128°) and 1 Tl at 2.71 Å", "O3": "1 P at 1.51 Å and 2 Tl at 2.58 and 2.69 Å", "O4": "1 P at 1.59 Å and 2 Cu at 1.96 Å"}, "shortest_distances_of_other_pairs_Å": {"Cu–Cu": 3.35, "Tl–Tl": 3.62}, "lowest_mixture_of_other_formulas": [{"formula": "Cu3(PO4)2", "space_group": "P-1", "share_of_atoms": 0.619, "formation_energy_eV_per_atom": -1.772, "structure_is_from": "the Materials Project"}, {"formula": "Tl3PO4", "space_group": "P6_3", "share_of_atoms": 0.381, "formation_energy_eV_per_atom": -1.754, "structure_is_from": "the Materials Project"}], "energy_above_that_mixture_meV_per_atom": -22}, "structure": {"cell": {"a": 6.736, "b": 6.96, "c": 17.918, "beta": 93.41}, "sites": [["Tl", "8f", 0.0078, 0.2054, 0.4381], ["Cu", "8f", 0.2484, 0.0771, 0.7494], ["P", "8f", 0.0317, 0.3275, 0.8539], ["O", "8f", 0.0913, 0.1429, 0.6603], ["O", "8f", 0.0919, 0.4875, 0.1618], ["O", "8f", 0.1258, 0.333, 0.9325], ["O", "8f", 0.1994, 0.3268, 0.7951]], "relaxed_in": "r²SCAN+U (U = 3 eV on Cu)", "before_relaxation": {"source": "a calculated one from the Materials Project", "space_group": "C2/c", "cell": {"a": 6.971, "b": 6.98, "c": 18.265, "beta": 94.7}, "sites": [["Tl", "8f", 0.0011, 0.207, 0.4379], ["Cu", "8f", 0.2481, 0.0781, 0.7492], ["P", "8f", 0.0312, 0.3283, 0.8531], ["O", "8f", 0.0893, 0.1423, 0.6607], ["O", "8f", 0.0908, 0.4859, 0.1625], ["O", "8f", 0.1246, 0.3343, 0.9316], ["O", "8f", 0.1949, 0.3276, 0.7963]]}}, "notes_on_the_results": {"notes": ["The relaxed crystal is itself among the listed phases, one from the Materials Project, and the Materials Project or the COD lists a sample in its space group.", "Occupations of the d shells' natural orbitals, out of 1 for each spin, with U = 3 eV on Cu: Cu, majority 1.00 × 3, 0.99, 0.98 and minority 1.00 × 3, 0.98, 0.34.", "The electrons with a U may settle in several states, and this is the lowest that a search found in this cell.", "The band gap is indirect, from a point near k = (0, 0.33, 0) to the zone-boundary point k = (0.5, 0.5, 0). The least direct gap lies at a point near k = (0.07, 0.46, −0.08). Here k is in the reciprocal axes of the conventional cell."]}, "run_times": {"relaxation_and_ground_state": ["The learned potential PET-MAD, first guess at the structure, which DFT may not use (28 atoms): 14 s on 4 vCPUs (AMD EPYC).", "Our DFT code, r²SCAN+U single point, 20 runs (spin-polarised): from 9 s (28 atoms, 24 k-points) to 40 s (56 atoms, 25 k-points, light settings) on 16 vCPUs (AMD EPYC), summing to 6.5 min.", "Our DFT code, r²SCAN+U single point, 3 runs (28 atoms, light settings): from 10 s (24 k-points) to 34 s (15 k-points, spin-polarised) on 4 vCPUs (AMD EPYC), summing to 68 s.", "Our DFT code, r²SCAN+U search for the lowest filling of the orbitals, 2 runs (28 atoms, 9 k-points, spin-polarised, light settings): 33 s to 4.5 min each on 4 vCPUs (AMD EPYC).", "Our DFT code, r²SCAN+U relaxation, 6 runs (28 atoms, spin-polarised): from 34 s (24 k-points, 7 steps) to 72 s (96 k-points, 2 steps) on 16 vCPUs (AMD EPYC), summing to 4.8 min.", "Our DFT code, r²SCAN+U single point with band energies, 4 runs (28 atoms, spin-polarised): from 12 s (15 k-points, bands at 14 k-points) to 2.5 min (96 k-points, bands at 46 k-points) on 16 vCPUs (AMD EPYC), summing to 5.1 min.", "Our DFT code, r²SCAN+U+SOC single point with band energies (28 atoms, 15 k-points, bands at 14 k-points): 4.2 min on 16 vCPUs (AMD EPYC).", "Together these used 5.9 vCPU-hours."]}}